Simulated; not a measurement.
{"material": "amorphous SiO₂/largely crystalline HfO₂ with an oxide layer of 75% Te and 25% Ga", "family": "dipole layers between amorphous silica and largely crystalline hafnia", "design": {"dopant": "Ga", "codopant": "Te", "share": 75}, "added_cations_1e14_per_cm2": {"Ga": 1.81, "Te": 5.44}, "method": "Learned potentials made this structure. NEP89 quenched the two films, and PET-MAD relaxed them, and then, with every mass set to 25 u, melted the middle of the stack at 5000 K, held it at 3200 K for 4.5 ps, cooled it to 1400 K in 9 ps and then to 100 K, and relaxed it. r²SCAN at 500 eV (PAW, Γ point, dipole correction) then relaxed it for up to 12 steps, towards 0.12 eV/Å. Atoms tagged 0 stayed where the potentials put them, and those tagged 2 moved as one body. The undoped stacks' and crystalline oxides' values were calculated beforehand in the DFT code, with the same PAW files. A threshold shift is the vacuum step of a blank, which is the same stack with a layer of HfO₂, less this stack's.", "check_against_measurements": "This method missed its check: for six elements, differences between mean shifts were 0.32 V off, where 0.25 was allowed and predicting no change gives 0.44. That supports a large change's direction, and not its size. The other quantities are unchecked. No measured shift was compared for Ga. No measured shift was compared for Te.", "limits": "There is no silicon channel, gate metal or fixed charge, and the layer was put at the interface by hand. The potentials have no explicit long-range electrostatics. PET-MAD's energies favour large dipoles more than r²SCAN's do, so it probably exaggerates differences between layers. The slab's free faces can set its gap. The melt's height is fixed by an assumed volume for each oxide, which the added thickness mostly repeats.", "note": "This is one small glass. Its step scatters from glass to glass by 0.6 to 1.2 V, depending on the layer, so only the mean of many is a prediction. A state's shares are as the DFT code divides it among the atoms, and another division would give other shares.", "zero_of_the_shifts": "The blank only adds HfO₂ to HfO₂, which should shift nothing, yet its vacuum step lies 0.26 ± 0.05 V from that of the stack with no layer, for an unknown cause. So the zero of these shifts is unsure by about that much, and those from the blank were mostly more negative than the measured ones.", "threshold_shift_of_all_cells_V": {"mean": -0.64, "standard_error": 0.068, "cells": 127, "mean_from_the_stack_with_no_layer": -0.374}, "r2SCAN": {"vacuum_step_hafnia_less_silica_eV": -0.699, "slab_gap_eV": 3.574, "highest_filled_state_shares": {"O": 0.93, "Si": 0.0, "Hf": 0.04, "Te": 0.03, "Ga": 0.0}, "lowest_empty_state_shares": {"O": 0.46, "Si": 0.03, "Hf": 0.06, "Te": 0.45, "Ga": 0.0}, "threshold_shift_V": -0.715, "largest_force_left_eV_per_angstrom": 0.059, "dopants": {"Ga": {"effective_coordination_number": 3.88, "oxygen_bond_angstrom": 1.843, "share_of_its_oxygens_on_Si": 0.38, "share_of_its_oxygens_on_Hf": 0.62}, "Te": {"effective_coordination_number": 3.16, "oxygen_bond_angstrom": 1.913, "share_of_its_oxygens_on_Si": 0.32, "share_of_its_oxygens_on_Hf": 0.53}}, "Si_O_Si_bridges": 42, "oxygens_on_one_Si": 12, "O_O_bonds": 0}, "structure_from_the_learned_potentials": {"cell_angstrom": [10.5, 10.5, 30.0], "elements": "O O O O O Si Si O Si Si Si O Si Si O O O Si O Si Si O O Si Si Si O O O O O Si O O O O O O O O Si O O O Si O O O O O O O O Si O O O Si Si O Si Si Si O Si O Si O O O O O Hf O O O Hf O Hf O O O O O O O Hf O O O Hf Hf O O O O Hf O O O O O O Hf Hf O Hf O Hf O O Hf O O Hf Hf O O Hf O Hf O Hf O Hf O Hf O O Hf O Hf O O Hf O O O O O O O Hf Hf O O O O Te O O O Ga Te Ga O O O Te O O O Te Te Te O O", "tags": "10101100000011110010110100110001001100111010000101011100101101001011011021122222121211221221222121211111111222211122211221121112221212122121121111111111111111111111111", "positions_angstrom": [[9.35, 7.334, 10.304], [6.463, 9.793, 5.443], [7.699, 2.564, 15.637], [7.145, 3.904, 5.824], [10.484, 0.722, 18.471], [9.247, 0.83, 9.159], [5.062, 9.721, 6.282], [4.737, 3.018, 6.367], [2.286, 0.317, 6.361], [1.471, 7.931, 7.63], [6.609, 5.971, 8.716], [3.157, 4.156, 8.097], [3.536, 6.578, 11.318], [8.51, 6.08, 10.873], [1.111, 8.182, 9.229], [3.964, 5.467, 12.446], [5.326, 6.929, 8.342], [5.747, 4.28, 6.559], [4.765, 7.537, 10.898], [3.699, 2.698, 7.557], [10.397, 8.575, 10.251], [4.073, 2.121, 11.451], [3.79, 0.089, 5.725], [3.63, 2.212, 15.637], [8.681, 3.822, 6.392], [6.807, 9.943, 8.711], [9.716, 9.986, 9.894], [0.582, 6.453, 13.0], [4.597, 8.189, 6.172], [6.177, 4.528, 8.11], [0.676, 4.201, 8.736], [4.105, 1.144, 10.112], [8.748, 3.639, 8.012], [8.982, 10.395, 5.504], [0.16, 3.371, 14.579], [7.002, 5.957, 10.274], [1.889, 9.407, 7.073], [8.011, 6.479, 7.996], [9.734, 2.185, 9.93], [7.6, 0.815, 9.122], [2.172, 4.48, 9.384], [4.516, 2.015, 8.776], [8.308, 6.201, 12.495], [9.978, 0.842, 7.72], [9.97, 1.032, 6.105], [5.452, 10.163, 7.821], [8.366, 7.775, 5.681], [2.017, 3.553, 10.719], [2.732, 6.909, 7.378], [0.325, 8.837, 11.807], [0.962, 0.732, 5.497], [1.61, 1.813, 12.676], [2.444, 0.964, 10.156], [1.231, 7.92, 12.782], [9.45, 2.54, 5.745], [2.49, 1.681, 7.235], [6.347, 9.013, 12.481], [7.912, 9.303, 6.022], [5.608, 8.904, 11.048], [6.768, 8.884, 9.918], [9.066, 6.73, 6.736], [5.813, 9.109, 14.032], [4.341, 6.862, 7.032], [4.889, 5.607, 6.128], [2.42, 2.125, 11.342], [9.337, 5.275, 6.054], [9.737, 3.695, 9.296], [4.83, 10.264, 10.524], [0.046, 7.358, 7.066], [2.776, 5.854, 10.044], [9.265, 4.689, 10.488], [7.828, 9.237, 7.656], [9.565, 9.309, 23.017], [8.66, 9.062, 16.722], [4.157, 2.404, 20.811], [0.178, 0.559, 22.737], [6.896, 7.558, 24.108], [5.745, 2.308, 24.547], [4.306, 2.307, 23.027], [2.937, 9.3, 24.489], [3.342, 0.865, 14.852], [0.493, 5.809, 24.553], [3.133, 1.255, 18.497], [5.746, 5.812, 24.547], [7.827, 9.875, 18.905], [4.249, 4.188, 18.848], [6.897, 4.059, 24.113], [2.936, 5.803, 24.501], [4.099, 9.142, 20.921], [0.178, 4.057, 22.74], [9.562, 2.309, 23.019], [7.726, 4.021, 17.129], [2.9, 0.557, 22.542], [5.426, 4.057, 22.731], [2.937, 2.299, 24.506], [8.174, 5.412, 15.553], [9.564, 5.809, 23.016], [9.32, 4.227, 18.228], [0.493, 2.306, 24.557], [9.667, 9.39, 20.675], [9.086, 6.999, 18.161], [1.606, 5.838, 20.629], [2.3, 2.693, 16.45], [7.739, 7.203, 16.425], [10.49, 5.649, 19.206], [9.36, 7.44, 14.827], [10.095, 9.364, 15.293], [5.427, 7.555, 22.721], [4.308, 5.805, 23.026], [2.903, 7.545, 22.541], [8.184, 2.312, 24.485], [9.68, 8.905, 18.549], [3.425, 7.235, 18.663], [4.923, 2.095, 16.642], [1.645, 7.554, 24.126], [1.644, 4.054, 24.133], [8.153, 4.059, 22.528], [9.444, 5.473, 20.813], [5.046, 2.3, 18.643], [8.153, 0.563, 22.528], [6.894, 0.559, 24.11], [6.809, 4.81, 20.086], [3.278, 0.485, 20.403], [8.184, 9.309, 24.477], [2.502, 7.72, 20.457], [3.254, 8.868, 16.562], [10.47, 0.718, 20.463], [2.901, 4.046, 22.549], [0.494, 9.306, 24.554], [4.31, 9.305, 23.019], [1.712, 9.718, 20.321], [1.646, 0.555, 24.128], [5.328, 0.354, 19.452], [0.181, 7.559, 22.732], [2.846, 4.196, 20.404], [5.746, 9.309, 24.54], [8.185, 5.812, 24.48], [0.654, 8.944, 16.955], [8.155, 7.556, 22.525], [6.106, 7.843, 19.293], [9.305, 2.372, 20.845], [5.424, 0.559, 22.725], [1.425, 2.192, 18.128], [5.496, 5.903, 19.25], [4.26, 8.802, 13.899], [6.024, 0.201, 14.508], [4.039, 3.446, 14.589], [0.892, 7.594, 19.017], [7.22, 0.745, 15.897], [6.571, 8.148, 15.111], [4.131, 5.847, 20.864], [1.41, 4.091, 18.851], [3.004, 9.625, 14.873], [9.483, 5.696, 13.958], [8.311, 3.969, 20.617], [6.551, 5.743, 17.432], [8.625, 0.186, 14.724], [0.608, 0.612, 14.956], [6.521, 9.47, 20.174], [2.574, 7.668, 11.992], [2.954, 6.06, 15.157], [1.599, 1.961, 20.36], [10.413, 1.812, 13.676], [2.165, 7.492, 17.168], [2.808, 4.753, 13.893], [6.927, 2.704, 18.371], [1.394, 8.732, 14.195]]}, "structure_after_r2SCAN": {"cell_angstrom": [10.5, 10.5, 30.0], "elements": "O O O O O Si Si O Si Si Si O Si Si O O O Si O Si Si O O Si Si Si O O O O O Si O O O O O O O O Si O O O Si O O O O O O O O Si O O O Si Si O Si Si Si O Si O Si O O O O O Hf O O O Hf O Hf O O O O O O O Hf O O O Hf Hf O O O O Hf O O O O O O Hf Hf O Hf O Hf O O Hf O O Hf Hf O O Hf O Hf O Hf O Hf O Hf O O Hf O Hf O O Hf O O O O O O O Hf Hf O O O O Te O O O Ga Te Ga O O O Te O O O Te Te Te O O", "tags": "10101100000011110010110100110001001100111010000101011100101101001011011021122222121211221221222121211111111222211122211221121112221212122121121111111111111111111111111", "positions_angstrom": [[9.318, 7.283, 10.384], [6.463, 9.793, 5.443], [7.243, 2.716, 15.454], [7.145, 3.904, 5.824], [9.965, 0.922, 18.213], [9.211, 0.827, 9.134], [5.062, 9.721, 6.282], [4.737, 3.018, 6.367], [2.286, 0.317, 6.361], [1.471, 7.931, 7.63], [6.609, 5.971, 8.716], [3.157, 4.156, 8.097], [3.378, 6.656, 11.291], [8.499, 5.998, 10.927], [1.052, 8.188, 9.218], [3.725, 5.56, 12.458], [5.326, 6.929, 8.342], [5.747, 4.28, 6.559], [4.659, 7.551, 10.895], [3.699, 2.698, 7.557], [10.311, 8.561, 10.218], [3.99, 2.064, 11.463], [3.79, 0.089, 5.725], [3.225, 2.397, 15.487], [8.681, 3.822, 6.392], [6.807, 9.943, 8.711], [9.584, 9.927, 9.803], [0.37, 6.559, 12.944], [4.597, 8.189, 6.172], [6.177, 4.528, 8.11], [0.676, 4.201, 8.736], [4.024, 1.149, 10.087], [8.748, 3.639, 8.012], [8.982, 10.395, 5.504], [-0.555, 3.429, 13.879], [7.0, 5.941, 10.281], [1.889, 9.407, 7.073], [8.011, 6.479, 7.996], [9.74, 2.161, 9.915], [7.567, 0.841, 9.095], [2.164, 4.514, 9.362], [4.516, 2.015, 8.776], [8.281, 5.94, 12.552], [9.978, 0.842, 7.72], [9.97, 1.032, 6.105], [5.452, 10.163, 7.821], [8.366, 7.775, 5.681], [2.062, 3.63, 10.716], [2.732, 6.909, 7.378], [0.195, 8.965, 11.752], [0.962, 0.732, 5.497], [1.405, 1.898, 12.545], [2.359, 1.041, 10.072], [1.042, 8.001, 12.727], [9.45, 2.54, 5.745], [2.49, 1.681, 7.235], [6.191, 9.12, 12.434], [7.912, 9.303, 6.022], [5.494, 8.925, 10.997], [6.705, 8.895, 9.919], [9.066, 6.73, 6.736], [5.49, 9.323, 13.898], [4.341, 6.862, 7.032], [4.889, 5.607, 6.128], [2.349, 2.16, 11.296], [9.337, 5.275, 6.054], [9.743, 3.676, 9.287], [4.688, 10.234, 10.434], [0.046, 7.358, 7.066], [2.703, 5.926, 9.982], [9.264, 4.644, 10.478], [7.828, 9.237, 7.656], [8.969, 9.459, 22.757], [8.302, 9.273, 16.511], [3.624, 2.546, 20.566], [-0.418, 0.71, 22.478], [6.3, 7.709, 23.848], [5.149, 2.459, 24.287], [3.71, 2.458, 22.768], [2.341, 9.451, 24.23], [2.98, 1.027, 14.739], [-0.103, 5.96, 24.293], [2.628, 1.441, 18.24], [5.15, 5.963, 24.287], [7.298, 9.935, 18.636], [3.725, 4.333, 18.62], [6.301, 4.21, 23.853], [2.34, 5.954, 24.241], [3.524, 9.276, 20.657], [-0.418, 4.208, 22.481], [8.966, 2.46, 22.76], [7.198, 4.172, 16.903], [2.304, 0.708, 22.282], [4.83, 4.208, 22.471], [2.341, 2.45, 24.246], [7.745, 5.573, 15.304], [8.968, 5.96, 22.756], [8.847, 4.407, 17.876], [-0.103, 2.457, 24.297], [9.13, 9.597, 20.424], [8.595, 7.181, 17.939], [1.046, 5.95, 20.404], [1.827, 2.923, 16.158], [7.337, 7.36, 16.247], [9.966, 5.786, 18.967], [9.024, 7.624, 14.696], [9.751, 9.53, 15.119], [4.831, 7.706, 22.462], [3.712, 5.956, 22.767], [2.307, 7.696, 22.282], [7.588, 2.463, 24.225], [9.261, 9.079, 18.356], [2.892, 7.312, 18.396], [4.484, 2.322, 16.519], [1.049, 7.705, 23.866], [1.048, 4.204, 23.873], [7.557, 4.209, 22.268], [8.869, 5.595, 20.538], [4.595, 2.466, 18.502], [7.557, 0.714, 22.268], [6.298, 0.71, 23.851], [6.232, 5.002, 19.858], [2.738, 0.621, 20.134], [7.588, 9.46, 24.218], [1.957, 7.832, 20.203], [2.941, 8.967, 16.366], [9.95, 0.924, 20.214], [2.305, 4.197, 22.289], [-0.102, 9.457, 24.294], [3.714, 9.456, 22.759], [1.159, 9.879, 19.993], [1.05, 0.706, 23.869], [4.816, 0.486, 19.234], [-0.415, 7.71, 22.472], [2.294, 4.334, 20.146], [5.15, 9.459, 24.28], [7.589, 5.963, 24.22], [0.321, 9.166, 16.792], [7.559, 7.707, 22.265], [5.523, 8.003, 19.043], [8.74, 2.536, 20.579], [4.828, 0.71, 22.466], [0.932, 2.362, 17.845], [4.932, 6.062, 18.974], [3.942, 9.064, 13.637], [5.679, 0.414, 14.348], [3.721, 3.582, 14.418], [0.365, 7.698, 18.803], [6.902, 0.89, 15.72], [6.148, 8.381, 15.034], [3.559, 6.03, 20.598], [0.908, 4.252, 18.564], [2.714, 9.79, 14.722], [9.371, 5.783, 14.11], [7.712, 4.113, 20.369], [6.08, 5.916, 17.186], [8.281, 0.378, 14.518], [0.236, 0.784, 14.663], [6.009, 9.591, 19.92], [2.376, 7.737, 11.909], [2.842, 6.223, 15.139], [1.076, 2.155, 20.086], [10.068, 1.746, 13.189], [1.759, 7.637, 16.863], [2.53, 4.946, 13.869], [6.484, 2.895, 18.257], [1.14, 8.821, 14.14]]}, "run_times": ["melt and quench of 2 cells with the learned potential PET-MAD, 64 runs (167 atoms): 2,304 to 5,700 s each on 4 vCPUs (AMD EPYC, Intel Xeon).", "r²SCAN relaxation, 128 runs (167 atoms): 124 to 1,288 s each on 16 vCPUs (AMD EPYC, Intel Xeon).", "HSE06 single point, 3 runs (167 atoms): 437 to 602 s each on 16 vCPUs (AMD EPYC)."]}